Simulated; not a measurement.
{"formula": "V3Fe2N", "space_group": "P4_132", "property": "magnetic ground state among collinear orders", "method": {"name": "r²SCAN", "program": "dft", "known_error": "On metals of V to Ni other than oxides and halides in our tests, it told rightly whether a magnet has a net moment or is an antiferromagnet in 82 of 96, made strong magnets' net moments 14% too large on average, and gave moments to 13 of 22 that have no magnetic order. Its competing phases and elements may have used any of our builds. Put on one zero, their energies agreed within 0.13 meV per atom in nine of ten, but about one magnetic run in fifty ended in another state."}, "notes": ["The moments are spins alone, and a site's is that within a sphere whose radius is about 0.4 of its atom's shortest bond.", "The polarisation is averaged over about 0.1 eV.", "Moments that are too large can reverse the polarisation's sign, as they do in iron.", "In our tests r²SCAN made most magnetic metals' net moments too large, a few by over half. A weak moment can be several times too large, and even a large one may not be real."], "caution": "Some of these results are doubtful; see the notes after them.", "structure": {"cell": {"a": 6.447}, "sites": [["V", "12d", 0.125, 0.2071, 0.4571], ["Fe", "8c", 0.0728, 0.0728, 0.0728], ["N", "4a", 0.375, 0.375, 0.375]], "relaxed_in": "r²SCAN", "starting_structure": "a calculated one from the Alexandria database"}, "values": {"magnetic_order": "ferromagnetic", "kind_of_order_is_decided_in_this_method": true, "net_moment_μB_per_formula_unit": 4.78, "magnetisation_T": 0.83, "site_moments_μB": {"Fe": 2.52}, "spin_polarisation_at_fermi_level_percent": 18, "list_of_orders": [{"order": "parallel spins", "energy_meV_per_magnetic_atom": 0}, {"order": "spins opposed in 1/4 of the Fe–Fe pairs at 2.38 Å, half at 4.06 Å and 3/4 at 4.42 Å", "energy_meV_per_magnetic_atom": 28}, {"order": "spins opposed in 1/3 of the Fe–Fe pairs at 2.38 Å, 2/3 at 4.06 Å and none at 4.42 Å", "energy_meV_per_magnetic_atom": 62}, {"order": "spins opposed in 1/3 of the Fe–Fe pairs at 2.38 Å, half at 4.06 Å and none at 4.42 Å", "energy_meV_per_magnetic_atom": 70}, {"order": "spins opposed in all of the Fe–Fe pairs at 2.38 Å, none at 4.06 Å and all at 4.42 Å", "energy_meV_per_magnetic_atom": 169}]}, "ground_state": {"method": "r²SCAN", "program": "dft", "energy_above_hull_meV_per_atom": 139}, "notes_on_the_results": {"notes": ["By their coarse meshes of k-points, the list's energies can be several meV off.", "This is the lowest state found from 14 collinear starts. The list's distances and energies, per Fe, are from rougher runs with fewer k-points, on the structure relaxed from parallel spins. With the two compared states relaxed and with the full k-points, the best other state lies 26 meV per Fe higher. The list leaves out further states, from +74 up."]}}